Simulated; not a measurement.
{"formula": "HfO2", "crystal": "monoclinic HfO2", "space_group": "P2_1/c", "property": "how much a point defect lowers the lattice thermal conductivity", "of": {"defect": "Sn on Hf's site", "site": "4e (0.2237, 0.0417, 0.2922)", "charge": -2, "unpaired_electrons": 0, "guest's_distance_from_that_site_in_r²SCAN_Å": 0.13, "masses_amu": {"Sn": 118.7, "Hf": 178.5}, "1e20_per_cm3_as_percent_of_the_atoms": 0.11}, "series": ["Defects on Hf's site in monoclinic HfO2, at a charge of −2, as scatterers of heat", "Sn on Hf's site in monoclinic HfO2, at each charge, as a scatterer of heat", "Sn on Hf's site in different crystals, at a charge of −2, as a scatterer of heat"], "method": {"programs": "VASP 6.6.1 for the forces, phono3py 4.13 for three-phonon scattering and the Boltzmann equation, FourPhonon 1.3 for four-phonon scattering, and our own scripts for the sum over the three lowest branches, isotope scattering (by Tamura's formula), relaxations, force constants and T-matrix", "steps": ["The defect's spin and starting structure were taken from a separate search of ours in VASP, among several structures. By that search's energies in r²SCAN, set against HSE06's band edges, this is its stable charge for Fermi levels from 4.4 to 5.68 eV above the valence-band top, in a gap of 5.68 eV.", "It was relaxed in r²SCAN in supercells of 72 and 144 sites, and from r²SCAN's structure in HSE06 and in PBEsol in 72, each at that method's own lattice constants, in a uniform background charge. Its distances and stretching constants are given for the large supercell in r²SCAN, and for the small one in the other two.", "In each of those, force constants were calculated for the guest and its first neighbours, and for any far-moved or spin-bearing atoms and their neighbours, by moves of ±0.02 Å, with symmetry used for equivalent atoms. In r²SCAN's small supercell that was done for the nearest 14 atoms, out to about the second neighbours, and every method takes the outer ones' part from there. In r²SCAN's large supercell it was also done for 6 atoms at the ends of the bonds beyond those that the strain weakens most, and every method takes their part from there. HSE06 and PBEsol take the change from the small supercell to the large one from r²SCAN. Further out, to about 9 Å, the change in the force constants comes from the defect's strain and the pure crystal's third-order constants.", "Each phonon's rate of scattering is the T-matrix's, which holds to all orders for one defect in an endless crystal (after Mingo and others, 2010). It's averaged over the defect's orientations, multiplied by the concentration, and added to the phonon's other rates. A rate that is given for a frequency is a weighted mean over the phonons within about 12% of it, each scaled to it as the fourth power (or within about 20% and as the square, for the pure crystal's). So near a sharp resonance it can be far from the rate at that very frequency. Mass and bonds interfere, so their separate parts don't add up to the whole. A resonance here is a frequency at which one scattering channel's phase shift rises through an odd multiple of π/2, where that channel scatters as strongly as it can. It may be sharp or very broad, and is counted only if the shift goes on by at least 0.1π before it falls back. The shifts are found with the crystal's spectrum smoothed over about 0.2% of its highest frequency, so a resonance that needs a sharper feature of that spectrum, such as a flat band's edge, isn't counted. In 200 tests on coarser grids of frequencies and wavevectors, 96% gave the same result within 3%. In the others the lowest resonance moved by up to 60%, or was found on only one grid.", "The pure crystal was relaxed in each method, at 0 K and with no thermal expansion. HSE06's was relaxed in r²SCAN with the hybrid's change in the forces and stress added, as found in a supercell of 72 atoms.", "Its harmonic force constants come from moving each atom by ±0.02 Å, in r²SCAN in a supercell of 144 atoms. HSE06's and PBEsol's are those, plus the method's own difference from r²SCAN in 72 atoms. Each supercell has one k-point, away from Γ, and a cutoff of 420 eV. The dipoles' long-range part has VASP's Born charges in PBEsol, and the electronic permittivity in r²SCAN from our DFT code. It's multiplied by 1.03 in HSE06 and 0.92 in PBEsol, as fitted to their distant force constants.", "Its third- and fourth-order constants were fitted to the forces in small, randomly shaken supercells, in r²SCAN and in PBEsol. HSE06 has no fit of its own. It takes r²SCAN's, with the third order multiplied by 1.02, the ratio of the two methods' cubic forces in one shaken supercell.", "The conductivity is the lattice's alone, with three-phonon, four-phonon and natural isotope scattering, and is a mean over directions unless one is named. Relaxation times were summed over a mesh of 2,197 wavevectors, except in the three lowest branches, which our own script summed over 6,000 distinct ones that crowd towards Γ. There the three- and four-phonon rates are interpolated, with the three-phonon ones near Γ calculated on meshes two and four times as fine. For longer waves than were calculated, both are taken to fall as the square of the frequency. What the full solution of the Boltzmann equation adds to the relaxation times' result was taken from a mesh of 125 wavevectors, and the tunnelling between branches was added."], "known_error": "This method missed our pass mark against measurements at 300 K. For 11 impurities that give few free carriers, r²SCAN's added thermal resistivity is typically off by a factor of 1.6, either way, where the mark was 1.5. The worst three are off by 2.5 to 3, and the conductivity itself typically by 22%. Of 21 pairs of their samples that differ clearly, 15 are in the right order. A twelfth impurity gave no result. No oxide is in that check. It's much worse for dopants that give free carriers. For five in Si, 3C-SiC and GaN, the measured added resistivity is typically four times r²SCAN's, and can be far more, probably because the carriers' own scattering is left out. So these values aren't those of a crystal with that many free carriers. The change in the force constants is cut off beyond the nearest atoms, in every method alike. Against r²SCAN's own forces for a frozen sound wave, on ten dopants, that put the bonds' part of the scattering off by about 10% in the middle of the acoustic band, and by a typical factor of 1.5 (2.7 at worst) at the lowest frequencies tested, either way. Against published calculations of 12 defects, r²SCAN's added resistivity is within 40% for nine. For three shallow dopants it's about two to four times smaller than theirs, which we haven't explained."}, "results": {"r²SCAN": {"mean_conductivity_at_300_K_without_free_carriers_W_per_m_K": {"pure": 13.1, "1e17 per cm³": 13.1, "1e18 per cm³": 13.0, "1e19 per cm³": 12.8, "1e20 per cm³": 10.9, "1e21 per cm³": 5.87}, "defects_per_cm3_that_lower_it_by": {"a tenth": 5.3e+19, "half": 7.4e+20}, "with_1e20_defects_per_cm3": {"fall_at_300_K_percent": 17, "added_thermal_resistivity_at_300_K_m_K_per_kW": 15, "conductivity_at_300_K_with_part_of_the_scattering_W_per_m_K": {"the change of mass alone": 12.8, "the change of the bonds alone": 10.4}, "other_conductivities_W_per_m_K": {"along a, at 300 K": {"pure": 13.1, "with_defects": 10.9}, "along b, at 300 K": {"pure": 14.9, "with_defects": 12.5}, "across a and b, at 300 K": {"pure": 11.2, "with_defects": 9.3}, "at 200 K": {"pure": 21.7, "with_defects": 16.1}, "at 400 K": {"pure": 9.51, "with_defects": 8.37}, "at 600 K": {"pure": 6.32, "with_defects": 5.85}, "with boundaries that limit free paths to 20 nm, at 300 K": {"pure": 5.41, "with_defects": 4.72}, "with boundaries that limit free paths to 100 nm, at 300 K": {"pure": 8.42, "with_defects": 7.01}, "with boundaries that limit free paths to 1000 nm, at 300 K": {"pure": 11.4, "with_defects": 9.33}}, "below_which_half_of_the_heat_is_carried_by_relaxation_times_at_300_K": {"frequency_THz": {"pure": 2.3}, "free_path_nm": {"pure": 41}}, "mean_scattering_rates_of_phonons_at_300_K_per_ns": {"1.5 THz": {"by_the_defects": 5.8, "by_their_mass_alone": 0.13, "by_their_bonds_alone": 6.8, "in_the_pure_crystal": 40}, "2 THz": {"by_the_defects": 18, "by_their_mass_alone": 0.47, "by_their_bonds_alone": 30, "in_the_pure_crystal": 61}, "3 THz": {"by_the_defects": 49, "by_their_mass_alone": 3.6, "by_their_bonds_alone": 82, "in_the_pure_crystal": 120}, "4 THz": {"by_the_defects": 61, "by_their_mass_alone": 15, "by_their_bonds_alone": 73, "in_the_pure_crystal": 180}, "6 THz": {"by_the_defects": 81, "by_their_mass_alone": 24, "by_their_bonds_alone": 96, "in_the_pure_crystal": 330}, "8 THz": {"by_the_defects": 130, "by_their_mass_alone": 31, "by_their_bonds_alone": 130, "in_the_pure_crystal": 670}}}, "lowest_resonance": {"frequency_THz": 5.6}, "the_guest's_neighbours": [{"to": "1 O", "distance_Å": 2.13, "stretching_constant_eV_per_Å2": 5.3}, {"to": "1 O", "distance_Å": 2.16, "stretching_constant_eV_per_Å2": 4.0}, {"to": "1 O", "distance_Å": 2.27, "stretching_constant_eV_per_Å2": 1.7}, {"to": "1 O", "distance_Å": 2.44, "stretching_constant_eV_per_Å2": 0.7}, {"to": "1 O", "distance_Å": 2.51, "stretching_constant_eV_per_Å2": 0.2}, {"to": "1 O", "distance_Å": 2.55, "stretching_constant_eV_per_Å2": 0.5}, {"to": "1 O", "distance_Å": 2.58, "stretching_constant_eV_per_Å2": 0.1}], "Hf's_neighbours_in_the_pure_crystal": [{"to": "1 O", "distance_Å": 2.03, "stretching_constant_eV_per_Å2": 7.6}, {"to": "1 O", "distance_Å": 2.04, "stretching_constant_eV_per_Å2": 6.7}, {"to": "2 O", "distance_Å": 2.13, "stretching_constant_eV_per_Å2": 4.0}, {"to": "1 O", "distance_Å": 2.15, "stretching_constant_eV_per_Å2": 3.6}, {"to": "1 O", "distance_Å": 2.22, "stretching_constant_eV_per_Å2": 0.2}, {"to": "1 O", "distance_Å": 2.24, "stretching_constant_eV_per_Å2": 1.1}], "principal_stiffnesses_against_moving_that_atom_alone_eV_per_Å2": {"Sn": [10.6, 13.1, 14.9], "Hf in the pure crystal": [23.6, 24.7, 25.1]}}, "HSE06": {"mean_conductivity_at_300_K_without_free_carriers_W_per_m_K": {"pure": 13.0, "1e17 per cm³": 13.0, "1e18 per cm³": 13.0, "1e19 per cm³": 12.8, "1e20 per cm³": 10.9, "1e21 per cm³": 5.89}, "defects_per_cm3_that_lower_it_by": {"a tenth": 5.3e+19, "half": 7.5e+20}, "with_1e20_defects_per_cm3": {"fall_at_300_K_percent": 17, "added_thermal_resistivity_at_300_K_m_K_per_kW": 15, "conductivity_at_300_K_with_part_of_the_scattering_W_per_m_K": {"the change of mass alone": 12.8, "the change of the bonds alone": 10.4}, "other_conductivities_W_per_m_K": {"along a, at 300 K": {"pure": 13.2, "with_defects": 11.0}, "along b, at 300 K": {"pure": 14.6, "with_defects": 12.2}, "across a and b, at 300 K": {"pure": 11.4, "with_defects": 9.43}, "at 200 K": {"pure": 21.7, "with_defects": 16.1}, "at 400 K": {"pure": 9.49, "with_defects": 8.35}, "at 600 K": {"pure": 6.31, "with_defects": 5.85}, "with boundaries that limit free paths to 20 nm, at 300 K": {"pure": 5.4, "with_defects": 4.71}, "with boundaries that limit free paths to 100 nm, at 300 K": {"pure": 8.4, "with_defects": 6.99}, "with boundaries that limit free paths to 1000 nm, at 300 K": {"pure": 11.3, "with_defects": 9.31}}, "below_which_half_of_the_heat_is_carried_by_relaxation_times_at_300_K": {"frequency_THz": {"pure": 2.3}, "free_path_nm": {"pure": 41}}, "mean_scattering_rates_of_phonons_at_300_K_per_ns": {"1.5 THz": {"by_the_defects": 5.4, "by_their_mass_alone": 0.13, "by_their_bonds_alone": 6.3, "in_the_pure_crystal": 40}, "2 THz": {"by_the_defects": 17, "by_their_mass_alone": 0.46, "by_their_bonds_alone": 27, "in_the_pure_crystal": 61}, "3 THz": {"by_the_defects": 50, "by_their_mass_alone": 3.5, "by_their_bonds_alone": 83, "in_the_pure_crystal": 120}, "4 THz": {"by_the_defects": 63, "by_their_mass_alone": 15, "by_their_bonds_alone": 75, "in_the_pure_crystal": 190}, "6 THz": {"by_the_defects": 81, "by_their_mass_alone": 23, "by_their_bonds_alone": 96, "in_the_pure_crystal": 330}, "8 THz": {"by_the_defects": 130, "by_their_mass_alone": 34, "by_their_bonds_alone": 130, "in_the_pure_crystal": 670}}}, "lowest_resonance": {"frequency_THz": 6.7}, "the_guest's_neighbours": [{"to": "1 O", "distance_Å": 2.11, "stretching_constant_eV_per_Å2": 5.8}, {"to": "1 O", "distance_Å": 2.14, "stretching_constant_eV_per_Å2": 4.3}, {"to": "1 O", "distance_Å": 2.26, "stretching_constant_eV_per_Å2": 1.7}, {"to": "1 O", "distance_Å": 2.42, "stretching_constant_eV_per_Å2": 0.8}, {"to": "1 O", "distance_Å": 2.51, "stretching_constant_eV_per_Å2": 0.2}, {"to": "1 O", "distance_Å": 2.55, "stretching_constant_eV_per_Å2": 0.5}, {"to": "1 O", "distance_Å": 2.58, "stretching_constant_eV_per_Å2": 0.1}], "Hf's_neighbours_in_the_pure_crystal": [{"to": "1 O", "distance_Å": 2.03, "stretching_constant_eV_per_Å2": 7.2}, {"to": "1 O", "distance_Å": 2.04, "stretching_constant_eV_per_Å2": 6.5}, {"to": "2 O", "distance_Å": 2.12, "stretching_constant_eV_per_Å2": 4.0}, {"to": "1 O", "distance_Å": 2.15, "stretching_constant_eV_per_Å2": 3.6}, {"to": "1 O", "distance_Å": 2.22, "stretching_constant_eV_per_Å2": -0.2}, {"to": "1 O", "distance_Å": 2.23, "stretching_constant_eV_per_Å2": 1.0}], "principal_stiffnesses_against_moving_that_atom_alone_eV_per_Å2": {"Sn": [10.8, 13.3, 15.1], "Hf in the pure crystal": [24.0, 25.2, 25.5]}}, "PBEsol": {"mean_conductivity_at_300_K_without_free_carriers_W_per_m_K": {"pure": 13.2, "1e17 per cm³": 13.2, "1e18 per cm³": 13.2, "1e19 per cm³": 12.9, "1e20 per cm³": 11.1, "1e21 per cm³": 6.06}, "defects_per_cm3_that_lower_it_by": {"a tenth": 5.6e+19, "half": 7.9e+20}, "with_1e20_defects_per_cm3": {"fall_at_300_K_percent": 16, "added_thermal_resistivity_at_300_K_m_K_per_kW": 14, "conductivity_at_300_K_with_part_of_the_scattering_W_per_m_K": {"the change of mass alone": 13.0, "the change of the bonds alone": 10.6}, "other_conductivities_W_per_m_K": {"along a, at 300 K": {"pure": 13.0, "with_defects": 10.9}, "along b, at 300 K": {"pure": 15.4, "with_defects": 13.0}, "across a and b, at 300 K": {"pure": 11.3, "with_defects": 9.42}, "at 200 K": {"pure": 22.2, "with_defects": 16.6}, "at 400 K": {"pure": 9.56, "with_defects": 8.46}, "at 600 K": {"pure": 6.33, "with_defects": 5.88}, "with boundaries that limit free paths to 20 nm, at 300 K": {"pure": 5.37, "with_defects": 4.71}, "with boundaries that limit free paths to 100 nm, at 300 K": {"pure": 8.44, "with_defects": 7.06}, "with boundaries that limit free paths to 1000 nm, at 300 K": {"pure": 11.4, "with_defects": 9.46}}, "below_which_half_of_the_heat_is_carried_by_relaxation_times_at_300_K": {"frequency_THz": {"pure": 2.3}, "free_path_nm": {"pure": 42}}, "mean_scattering_rates_of_phonons_at_300_K_per_ns": {"1.5 THz": {"by_the_defects": 5.6, "by_their_mass_alone": 0.14, "by_their_bonds_alone": 6.7, "in_the_pure_crystal": 40}, "2 THz": {"by_the_defects": 18, "by_their_mass_alone": 0.5, "by_their_bonds_alone": 32, "in_the_pure_crystal": 60}, "3 THz": {"by_the_defects": 45, "by_their_mass_alone": 3.5, "by_their_bonds_alone": 79, "in_the_pure_crystal": 120}, "4 THz": {"by_the_defects": 57, "by_their_mass_alone": 15, "by_their_bonds_alone": 69, "in_the_pure_crystal": 180}, "6 THz": {"by_the_defects": 79, "by_their_mass_alone": 25, "by_their_bonds_alone": 94, "in_the_pure_crystal": 320}, "8 THz": {"by_the_defects": 120, "by_their_mass_alone": 28, "by_their_bonds_alone": 120, "in_the_pure_crystal": 670}}}, "lowest_resonance": {"frequency_THz": 5.2}, "the_guest's_neighbours": [{"to": "1 O", "distance_Å": 2.13, "stretching_constant_eV_per_Å2": 5.4}, {"to": "1 O", "distance_Å": 2.16, "stretching_constant_eV_per_Å2": 3.9}, {"to": "1 O", "distance_Å": 2.29, "stretching_constant_eV_per_Å2": 1.5}, {"to": "1 O", "distance_Å": 2.38, "stretching_constant_eV_per_Å2": 1.3}, {"to": "1 O", "distance_Å": 2.46, "stretching_constant_eV_per_Å2": 0.5}, {"to": "1 O", "distance_Å": 2.52, "stretching_constant_eV_per_Å2": 0.7}, {"to": "1 O", "distance_Å": 2.53, "stretching_constant_eV_per_Å2": 0.3}], "Hf's_neighbours_in_the_pure_crystal": [{"to": "1 O", "distance_Å": 2.03, "stretching_constant_eV_per_Å2": 7.2}, {"to": "1 O", "distance_Å": 2.04, "stretching_constant_eV_per_Å2": 6.7}, {"to": "2 O", "distance_Å": 2.13, "stretching_constant_eV_per_Å2": 4.1}, {"to": "1 O", "distance_Å": 2.15, "stretching_constant_eV_per_Å2": 3.5}, {"to": "1 O", "distance_Å": 2.22, "stretching_constant_eV_per_Å2": 0.3}, {"to": "1 O", "distance_Å": 2.22, "stretching_constant_eV_per_Å2": 1.7}], "principal_stiffnesses_against_moving_that_atom_alone_eV_per_Å2": {"Sn": [10.4, 12.7, 14.1], "Hf in the pure crystal": [23.0, 24.4, 24.5]}}}, "agreement": "At 300 K, 1e20 of these defects per cm³ lower the mean conductivity by 17% in r²SCAN, 17% in HSE06 and 16% in PBEsol. So the methods agree closely on the added resistivity, whose largest value is 1.06 times the smallest. Beside that of the Hf that it replaces, the guest's mean stiffness is 47% lower in r²SCAN, 47% lower in HSE06 and 48% lower in PBEsol. In every method the change of the bonds alone scatters more than that of mass. The lowest resonance is at 5.6 THz in r²SCAN, 6.7 THz in HSE06 and 5.2 THz in PBEsol.", "structure": {"host": {"cell_in_Å": {"r²SCAN": {"a": 5.09, "b": 5.158, "c": 5.266, "β": 99.473}, "HSE06": {"a": 5.091, "b": 5.147, "c": 5.263, "β": 99.523}, "PBEsol": {"a": 5.075, "b": 5.156, "c": 5.243, "β": 99.625}}, "sites_in_r²SCAN": [["Hf", "4e", 0.2237, 0.0417, 0.2922], ["O", "4e", 0.0523, 0.7422, 0.5209], ["O", "4e", 0.4295, 0.1655, 0.6568]], "starting_structure": "a measured one from the Crystallography Open Database"}, "the_guest's_place_in_r²SCAN_as_fractions_of_the_cell": [0.248, 0.032, 0.291], "nearby_atoms_in_r²SCAN_in_Å_from_the_guest_with_x_along_a_and_y_in_the_plane_of_a_and_b": [["Sn", 0.0, 0.0, 0.0], ["O", 1.87, -0.99, 0.3], ["O", 1.05, 1.75, -0.72], ["O", 0.66, 0.71, 2.06], ["O", -0.91, -1.59, -1.6], ["O", -1.37, -1.66, 1.28], ["O", -1.87, 1.3, 1.14], ["O", -1.38, 1.22, -1.8], ["Hf", 2.36, -0.38, 2.2], ["Hf", 0.31, 2.21, -2.59], ["Hf", -0.58, 2.18, 2.61], ["Hf", -2.35, -2.53, -0.44]]}, "notes": {"on all the methods": ["These values are for this defect alone, spread at random, with no clusters or precipitates. The higher concentrations may be far more than the crystal can dissolve.", "A charged defect comes with free carriers or with other defects that balance its charge, and their own scattering is left out, as is any heat that carriers conduct. For a shallow dopant, the free carriers can scatter more than the dopant does.", "The charge's pull on the ions is included only within the supercell. In 16 tests in r²SCAN, carrying it on to 11 Å by Coulomb's law typically raised the added resistivity by about 10% (from −4 to +21%), so it's probably a little low here, unless other charges screen that pull. The rates at the lowest frequencies typically rose by half, and at most nearly threefold, while some others fell. In 56 more tests it moved the lowest resonance by over 10% in about a tenth, and at most by a factor of two.", "Spin–orbit coupling is left out.", "In r²SCAN, the added resistivity at 1e20 per cm³ changes by 0.76% without the finest mesh of wavevectors, by relaxation times, and by 4.6% if the second neighbours' own force constants come from the strain alone.", "One of the pure crystal's shear moduli can be found from its long waves in two ways, which elasticity requires to agree. As speeds of sound, they differ by 9% in r²SCAN, probably from errors in the supercell's most distant force constants. ", "The fit of r²SCAN's third-order constants leaves 9.4% of the cubic forces unexplained, against 3 to 6% in most of our crystals, so the pure crystal's scattering is less sure.", "The pure crystal's own force constants and scattering rates were calculated once beforehand, in 731 core-hours, which the runs below leave out.", "VASP prints its BRMIX warning once in a charged cell's first, rough run, since that starts from neutral atoms' density. That one is harmless."]}, "run_times": ["r²SCAN relaxation in VASP (72 atoms): 558 s on 16 vCPUs (AMD EPYC).", "r²SCAN force constants in VASP, 3 runs (72 atoms): 1,585 to 2,043 s each on 16 vCPUs (AMD EPYC).", "the change in the force constants, and the supercell's stability, 5 runs: 1 to 2 s each on 4 vCPUs (AMD EPYC, Intel Xeon).", "r²SCAN relaxation in VASP (144 atoms): 1,164 s on 32 vCPUs (AMD EPYC).", "r²SCAN force constants in VASP, 7 runs (144 atoms): 1,713 to 2,770 s each on 32 vCPUs (AMD EPYC, Intel Xeon).", "the T-matrix, and the Boltzmann equation in phono3py, 3 runs: 134 to 217 s each on 16 vCPUs (AMD EPYC).", "the scattering's phase shifts, for any resonances, 3 runs: 63 to 84 s each on 16 vCPUs (AMD EPYC, Intel Xeon).", "HSE06 relaxation in VASP (72 atoms): 1,260 s on 16 vCPUs (AMD EPYC).", "HSE06 force constants in VASP, 8 runs (72 atoms): 1,561 to 2,600 s each on 16 vCPUs (AMD EPYC, Intel Xeon).", "PBEsol relaxation in VASP (72 atoms): 177 s on 16 vCPUs (AMD EPYC).", "PBEsol force constants in VASP (72 atoms): 1,421 s on 16 vCPUs (Intel Xeon)."]}